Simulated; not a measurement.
{"formula": "Cu4AuSn", "space_group": "F-43m", "property": "relaxed structure and formation energy", "method": {"name": "r²SCAN", "program": "dft", "known_error": "On alloys and other crystals with few anions or none in our tests, it missed measured formation enthalpies by 0.05 eV per atom and volumes by 1.5% on average. Its competing phases and elements may have used any of our builds. Put on one zero, their energies agreed within 0.13 meV per atom in nine of ten, but about one magnetic run in fifty ended in another state."}, "notes": ["A learned potential took the relaxation's first steps, and DFT finished it. No distortion of lower symmetry was looked for, except any that an order of spins or orbitals brings, so the crystal may be unstable against one.", "The values with spin–orbit coupling rest on a further run, with no atom moved. All the others leave it out.", "The hull is built from a list of measured and predicted phases of these elements, in the same method. Most of those were relaxed by a learned potential and then loosely by DFT, which in a few left the potential's cell as it was.", "In our tests the cohesive energies of 22 transition metals missed by 0.4 eV per atom on average, and a compound carries its elements' errors in proportion.", "The states at the Fermi level are averaged over about 0.1 eV.", "The formation energy is relative to fcc Cu, fcc Au and grey Sn.", "Our list of phases has no other structure of this formula, so none was compared.", "r²SCAN puts grey tin, the reference for Sn, about 0.1 eV per atom too far below white tin, the metal (against the real difference in Mehl et al., arXiv:2010.07168). So a metal's formation energy can be about 0.1 eV too high for each Sn atom, as our fit to measured intermetallics also finds, with a wide scatter. That changes its energy above the hull only where elemental Sn is a competing phase."], "values": {"formation_energy_eV_per_atom": 0.032, "energy_above_hull_meV_per_atom": 76, "cohesive_energy_eV_per_atom": 3.68, "band_gap_eV": 0.0, "states_at_fermi_level_per_eV_per_atom": 0.37, "unenhanced_sommerfeld_coefficient_mJ_per_K2_per_mol_of_atoms": 0.87, "density_g_per_cm3": 11.14, "volume_Å3_per_atom": 14.15, "magnetic_order": "none", "formation_energy_with_spin_orbit_eV_per_atom": 0.033, "band_gap_with_spin_orbit_eV": 0.0, "states_at_fermi_level_with_spin_orbit_per_eV_per_atom": 0.37, "dimensions_of_bonding": 3, "is_polar": false, "nearest_neighbours_Å": {"Cu–Cu": 2.46, "Cu–Au": 2.89, "Cu–Sn": 2.89}, "neighbours": {"Cu": "6 Cu (3 at 2.46 and 3 at 2.47 Å), 3 Au at 2.89 Å and 3 Sn at 2.89 Å [icosahedron]", "Au": "12 Cu at 2.89 Å and 4 Sn at 3.02 Å", "Sn": "12 Cu at 2.89 Å and 4 Au at 3.02 Å"}, "lowest_mixture_of_other_formulas": [{"formula": "Cu", "share_of_atoms": 0.667}, {"formula": "AuSn", "space_group": "P6_3/mmc", "share_of_atoms": 0.333, "formation_energy_eV_per_atom": -0.13, "structure_is_from": "the Materials Project"}], "energy_above_that_mixture_meV_per_atom": 76}, "structure": {"cell": {"a": 6.977}, "sites": [["Cu", "16e", 0.6252, 0.6252, 0.6252], ["Au", "4a", 0, 0, 0], ["Sn", "4c", 0.25, 0.25, 0.25]], "relaxed_in": "r²SCAN", "before_relaxation": {"source": "a calculated one from the Alexandria database", "space_group": "F-43m", "cell": {"a": 7.079}, "sites": [["Cu", "16e", 0.6251, 0.6251, 0.6251], ["Au", "4a", 0, 0, 0], ["Sn", "4c", 0.25, 0.25, 0.25]]}}, "notes_on_the_results": {"notes": ["No lower state came from starting with parallel spins."]}, "run_times": {"relaxation_and_ground_state": ["The learned potential PET-MAD, first guess at the structure, which DFT may not use (6 atoms): 17 s on 4 vCPUs (AMD EPYC).", "r²SCAN single point, 5 runs (6 atoms): from 5 s (7×7×7 k-mesh, light settings) to 9 s (7×7×7 k-mesh, spin-polarised, light settings) on 4 vCPUs (Intel Xeon), summing to 39 s.", "r²SCAN relaxation (6 atoms, 432 k-points, 4 steps): 12 s on 4 vCPUs (Intel Xeon).", "r²SCAN single point with band energies (6 atoms, 8×8×8 k-mesh, bands at 96 k-points): 19 s on 4 vCPUs (Intel Xeon).", "r²SCAN single point with density of states (6 atoms, 6×6×6 k-mesh, 12×12×12 k-mesh for the density of states): 13 s on 4 vCPUs (Intel Xeon).", "r²SCAN+SOC single point with density of states (6 atoms, 6×6×6 k-mesh, 12×12×12 k-mesh for the density of states): 12 s on 16 vCPUs (Intel Xeon).", "Together these used 9.9 vCPU-minutes."]}}